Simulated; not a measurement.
{"property": "binding energies and charge levels of a defect pair", "host": "crystalline InGaZnO₄, with Ga and Zn ordered in rows", "formula": "InGaZnO4", "space_group": "P2/m", "defect": "N on a site of O next to W on a site of In", "symbol": "N_O–W_In", "method": "The defects' values and the gaps are calculated by DFT, and not measured. The main ones are the hybrid HSE06's, with PBE0's and r²SCAN's beside them where those were obtained. The program is the DFT code, a plane-wave PAW code, at 420 eV, with one mean-value k-point in each supercell. In every functional the cell is held at r²SCAN's lattice, and the host's sites and the distances between them are r²SCAN's. At each charge r²SCAN relaxed many starts in the small cell (sites, bonds made or broken, spins and random moves), and the best of those in the main cell. HSE06 then relaxed the best few at the charges that might be stable, with further starts where a carrier might settle on one atom. PBE0, whose gap is wider, relaxed HSE06's lowest states again. Charged cells have Kumagai and Oba's correction (Phys. Rev. B 89, 195205), by our own code, with the static permittivity. Band edges are the perfect crystal's in the same functional, a hybrid's from a coarse mesh plus r²SCAN's change to a fine one, and they aren't shifted to the measured gap. As a check of the size, r²SCAN's lowest structures were relaxed again in the large cell. There is no spin–orbit coupling, dispersion term or vibrational energy. Each run's spin is collinear and fixed. Open shells with no net spin were tried only on dangling bonds in a covalent crystal, or where some moments had turned over by themselves. Holes on separate anions were mostly tried only with parallel spins, so their net spin is undecided.", "known_error": "Against 60 measured levels of pairs, most of them in Si and none a deep one in an oxide, this method's HSE06 missed by 0.09 eV on average and by at most 0.42, so close levels or spins may be in the wrong order, and 14 of the 60 came out metastable or at or beyond a band's edge. Against 18 measured binding energies HSE06 missed by 0.21 eV on average and by at most 0.74, nearly always binding too strongly. Other functionals' values weren't checked against measurements. Levels in wide-gap oxides and nitrides are probably less sure, since they move with the share of exact exchange. The large cell moved about 95% of r²SCAN's levels and bindings by 0.09 eV or less, though it tends to move a layered host's further. Searching 61 defects again, with three times the random moves, found a lower state in HSE06 for 5 of them, by 0.2 to 0.5 eV, and at 7 of 183 stable charges.", "definitions": "The two parts are nearest neighbours of their kinds of site, except where an atom has left its site and joins them, and an interstitial lies beside its partner or on an atom beside it. A binding energy is the separate parts' energy less the pair's, so it's positive where they attract. At a fixed charge the parts share it in the cheapest way that their counted states allow, which may leave a hole (h⁺) or an electron (e⁻) to the crystal. At a given Fermi level each has its own stable charge, and electrons come and go at that level. A neutral defect is the lowest of its neutral state and its charged ones with their carriers given to the crystal, at the band's edge or self-trapped. Each charge has the lowest sites, shape and spin that were found for it, so a level may join states on unlike sites. Levels are thermodynamic. Stable charges, structures and unlabelled values are HSE06's. A level at or just beyond an edge is of a localised state, and may lie inside the real gap, above all where HSE06's is too narrow. Another functional's values are for the same charges, from its own valence band, and may lie outside its own gap. They're left out where no such state was obtained in it, or its lowest isn't counted. A state isn't counted if a carrier has over 30% of its weight spread on the far half of the atoms, so shallow, hydrogen-like levels are missing, and such a donor or acceptor shows as charged across the gap. Nor is one in which the host breaks down at an extreme charge, by joining its anions with more holes than the parts bring or by further atoms leaving their sites, though most that have a milder charge's shape do count, as do most pairs with v_O at +2. Such states weren't searched in full. A state's energy is its cell's less the perfect cell's, with its electrons exchanged at the valence band's top and no reservoir for its atoms. Its nearest atoms are in Å from its middle. An atom's moment is the spin in its share of the cell, which can be a neighbour's dangling bond's. A small v is a vacancy.", "notes_with_values_in_HSE06_unless_they_name_another_method": ["Some of these results are doubtful; see the notes after them."], "band_gap_eV": {"HSE06": 2.98, "PBE0": 3.68, "r2SCAN": 1.78}, "binding_energies": {"at_fixed_charge": [{"reaction": "N_O(+4) + W_In(+3) → N_O–W_In(+7)", "binding_eV": {"HSE06": -2.42, "PBE0": -2.42, "r2SCAN": -2.51, "r2SCAN_in_the_large_cell": -2.51}}, {"reaction": "N_O(+2) + W_In(+3) → N_O–W_In(+5)", "binding_eV": {"HSE06": -0.67, "PBE0": -0.67, "r2SCAN": -0.64, "r2SCAN_in_the_large_cell": -0.74}}, {"reaction": "N_O(0) + W_In(+2) → N_O–W_In(+2)", "binding_eV": {"HSE06": 1.69, "PBE0": 1.67, "r2SCAN": 1.69, "r2SCAN_in_the_large_cell": 1.7}}, {"reaction": "N_O(-1) + W_In(+2) → N_O–W_In(+1)", "binding_eV": {"HSE06": 1.36, "PBE0": 1.36, "r2SCAN": 1.33, "r2SCAN_in_the_large_cell": 1.32}}], "by_fermi_level_in_HSE06": [{"fermi_level": "the valence band's top", "reaction": "N_O(+5) + W_In(+3) + e⁻ → N_O–W_In(+7)", "binding_eV": {"HSE06": -2.61}}, {"fermi_level": "mid-gap", "reaction": "N_O(0) + W_In(+3) + e⁻ → N_O–W_In(+2)", "binding_eV": {"HSE06": 1.14}}, {"fermi_level": "the conduction band's bottom", "reaction": "N_O(-1) + W_In(+1) → N_O–W_In(+1) + e⁻", "binding_eV": {"HSE06": 0.97}}], "between_neutral_defects_in_HSE06": {"binding_eV": {"HSE06": 1.83}, "with_their_carriers_in_the_crystal": ["N_O–W_In(+1)", "W_In(+1)"]}}, "stable_charges_in_HSE06": [7, 5, 2, 1], "charge_transition_levels": [{"transition": "(+7/+5)", "above_valence_band_eV": {"HSE06": 0.37, "PBE0": 0.75, "r2SCAN": -0.75, "r2SCAN_in_the_large_cell": -0.8}, "below_conduction_band_in_HSE06_eV": 2.61}, {"transition": "(+5/+2)", "above_valence_band_eV": {"HSE06": 0.46, "PBE0": 0.84, "r2SCAN": -0.5, "r2SCAN_in_the_large_cell": -0.58}, "below_conduction_band_in_HSE06_eV": 2.52}, {"transition": "(+2/+1)", "above_valence_band_eV": {"HSE06": 2.45, "PBE0": 2.83, "r2SCAN": 1.65, "r2SCAN_in_the_large_cell": 1.66}, "below_conduction_band_in_HSE06_eV": 0.53}], "levels_of_metastable_charges_between": [{"transition": "(+7/+6)", "above_valence_band_eV": {"HSE06": 0.72, "r2SCAN": -0.39}, "below_conduction_band_in_HSE06_eV": 2.26}, {"transition": "(+6/+5)", "above_valence_band_eV": {"HSE06": 0.02, "r2SCAN": -1.11}, "below_conduction_band_in_HSE06_eV": 2.96}, {"transition": "(+5/+4)", "above_valence_band_eV": {"HSE06": 0.48, "r2SCAN": -0.4}, "below_conduction_band_in_HSE06_eV": 2.5}, {"transition": "(+4/+3)", "above_valence_band_eV": {"HSE06": 2.07}, "below_conduction_band_in_HSE06_eV": 0.91}], "parts_alone": {"N_O": {"stable_charges_in_HSE06": [5, 4, 0, -1], "charge_transition_levels": [{"transition": "(+5/+4)", "above_valence_band_eV": {"HSE06": 0.19, "PBE0": 0.57, "r2SCAN": -0.74, "r2SCAN_in_the_large_cell": -0.77}, "below_conduction_band_in_HSE06_eV": 2.79}, {"transition": "(+4/0)", "above_valence_band_eV": {"HSE06": 1.05, "PBE0": 1.43, "r2SCAN": -0.01, "r2SCAN_in_the_large_cell": -0.07}, "below_conduction_band_in_HSE06_eV": 1.94}, {"transition": "(0/-1)", "above_valence_band_eV": {"HSE06": 2.12, "PBE0": 2.51, "r2SCAN": 1.29, "r2SCAN_in_the_large_cell": 1.28}, "below_conduction_band_in_HSE06_eV": 0.86}], "levels_of_metastable_charges_between": [{"transition": "(+4/+3)", "above_valence_band_eV": {"HSE06": 1.47, "PBE0": 1.85, "r2SCAN": 0.23, "r2SCAN_in_the_large_cell": 0.19}, "below_conduction_band_in_HSE06_eV": 1.51}, {"transition": "(+3/+2)", "above_valence_band_eV": {"HSE06": 1.02, "PBE0": 1.41, "r2SCAN": 0.13, "r2SCAN_in_the_large_cell": -0.02}, "below_conduction_band_in_HSE06_eV": 1.96}, {"transition": "(+2/+1)", "above_valence_band_eV": {"HSE06": 1.25}, "below_conduction_band_in_HSE06_eV": 1.73}, {"transition": "(+1/0)", "above_valence_band_eV": {"HSE06": 0.44}, "below_conduction_band_in_HSE06_eV": 2.54}]}, "W_In": {"stable_charges_in_HSE06": [3, 2, 1], "charge_transition_levels": [{"transition": "(+3/+2)", "above_valence_band_eV": {"HSE06": 2.03, "PBE0": 2.41, "r2SCAN": 1.22, "r2SCAN_in_the_large_cell": 1.14}, "below_conduction_band_in_HSE06_eV": 0.95}, {"transition": "(+2/+1)", "above_valence_band_eV": {"HSE06": 2.59, "PBE0": 2.97, "r2SCAN": 1.79, "r2SCAN_in_the_large_cell": 1.79}, "below_conduction_band_in_HSE06_eV": 0.39}]}}, "states": [{"method": "HSE06", "charge": 8, "stable_for_fermi_levels_eV": null, "net_spin_μB": 0, "structure": "One W lies 0.81 Å from a 6-fold site of In, with 5 O at 1.76 to 2.15 Å. One N lies 0.98 Å from a 4-fold site of O, with 2 O at 1.21 to 1.27 Å and 1 In at 2.30 Å. A 4-fold site of O is empty, 2.77 Å from the W and 3.41 Å from the N. Those two atoms are 3.53 Å apart. Of the host's other atoms, these have drawn together: In–O from 3.38 to 2.33 Å, In–O from 3.38 to 2.39 Å, In–O from 3.38 to 2.31 Å and In–O from 3.38 to 2.24 Å. Of the host's other atoms, these have drawn apart: O–In from 2.23 to 3.09 Å, Zn–O from 1.98 to 2.58 Å and O–Zn from 1.98 to 2.84 Å.", "energy_eV": {"HSE06": -4606.841}, "of_which_Kumagai_Oba_correction_eV": 7.776}, {"method": "HSE06", "charge": 7, "stable_for_fermi_levels_eV": [0.0, 0.37], "net_spin_μB": 1, "structure": "One W lies on a 6-fold site of In, with 6 O at 1.78 to 2.32 Å. One N lies between the sites, with 2 O at 1.32 to 1.36 Å and 1 In at 2.31 Å. A 4-fold site of O is empty, 4.05 Å from the W and 1.93 Å from the N. Those two atoms are 3.11 Å apart. Of the host's other atoms, these have drawn together: In–O from 3.38 to 2.36 Å, In–O from 3.38 to 2.36 Å, In–O from 3.38 to 2.32 Å and In–O from 3.38 to 2.24 Å. Its largest moments, in μB, are 0.63 on N, 0.19 on O and 0.11 on O.", "energy_eV": {"HSE06": -4607.1}, "of_which_Kumagai_Oba_correction_eV": 5.844, "nearest_atoms": ["W 2.05 0.63 -0.89", "N -0.63 0.53 0.69", "O 0.40 1.36 0.56", "O -1.10 0.69 1.95", "O 3.24 -0.12 -1.98", "O 1.58 2.21 -1.72", "O 3.24 1.53 0.19", "O 1.98 -0.90 0.29", "O 0.35 -0.18 -1.62", "In -1.56 0.83 -1.41", "Zn -1.40 -1.29 2.53", "In -3.30 -2.26 -0.88", "Ga 0.48 1.79 2.58", "In 0.30 -2.28 -1.30", "O -3.01 1.66 0.06", "O -1.58 -3.07 -1.84", "O -3.06 -2.14 2.26", "O -3.16 -0.41 -1.88", "O 0.33 -2.04 2.51"], "next_state_found": {"method": "HSE06", "higher_by_eV": {"HSE06": 0.29}, "net_spin_μB": 1, "structure": "One W lies 0.76 Å from a 6-fold site of In, with 5 O at 1.76 to 2.18 Å. One N lies between the sites, with 2 O at 1.30 to 1.36 Å and 1 In at 2.17 Å. A 4-fold site of O is empty, 2.74 Å from the W and 3.43 Å from the N. Those two atoms are 3.47 Å apart. Of the host's other atoms, these have drawn together: In–O from 3.38 to 2.36 Å, In–O from 3.38 to 2.39 Å, In–O from 3.38 to 2.33 Å and In–O from 3.38 to 2.27 Å. Of the host's other atoms, these have drawn apart: O–In from 2.23 to 3.09 Å and O–Zn from 1.98 to 2.82 Å. Its largest moments, in μB, are 0.65 on N, 0.19 on O and 0.10 on O."}}, {"method": "HSE06", "charge": 6, "stable_for_fermi_levels_eV": null, "net_spin_μB": 0, "structure": "One N lies between the sites, with 2 O at 1.41 to 1.43 Å and 1 W at 2.11 Å. One W lies 0.54 Å from a 6-fold site of In, with 6 O at 1.86 to 2.13 Å and 1 N at 2.11 Å. A 4-fold site of O is empty, 1.47 Å from the N and 2.66 Å from the W. Those two atoms are 2.11 Å apart.", "energy_eV": {"HSE06": -4606.377}, "of_which_Kumagai_Oba_correction_eV": 4.592}, {"method": "HSE06", "charge": 5, "stable_for_fermi_levels_eV": [0.37, 0.46], "net_spin_μB": 1, "structure": "One O lies between the sites, with 1 N at 1.35 Å, 1 Ga at 1.90 Å and 2 Zn at 2.31 to 2.34 Å. One N lies 0.81 Å from a 4-fold site of O, with 1 O at 1.35 Å and 1 W at 2.11 Å. One W lies 0.49 Å from a 6-fold site of In, with 6 O at 1.88 to 2.20 Å and 1 N at 2.11 Å. A 4-fold site of O is empty, 1.06 Å from the O, 2.41 Å from the N and 3.84 Å from the W. Its largest moments, in μB, are 0.74 on N and 0.17 on O.", "energy_eV": {"HSE06": -4606.358}, "of_which_Kumagai_Oba_correction_eV": 3.275, "nearest_atoms": ["O 0.16 0.09 0.80", "N 0.63 0.35 -0.43", "W -0.50 -0.28 -2.10", "O -2.04 -1.18 -2.69", "O 1.19 -0.98 -2.53", "O -0.26 1.53 -2.53", "Ga 1.56 0.90 1.78", "Zn -2.01 0.78 1.20", "O -1.89 0.57 -0.83", "Zn -0.33 -2.16 1.22", "O -0.47 -1.92 -0.82", "O -0.46 -0.25 -4.30", "Ga -0.30 -0.19 4.13", "O -1.77 0.73 3.47", "O -0.25 -1.94 3.50", "O 1.26 0.73 3.61", "In 3.06 -0.20 -1.64", "In 1.36 2.81 -1.70", "O 2.99 -0.17 1.52", "O 1.37 2.68 1.50"], "next_state_found": {"method": "HSE06", "higher_by_eV": {"HSE06": 0.13}, "net_spin_μB": 1, "structure": "One O lies between the sites, with 1 N at 1.32 Å, 1 W at 2.05 Å, 1 Ga at 2.39 Å, 6 O at 2.51 to 3.05 Å, 2 Zn at 2.92 to 2.93 Å and 1 In at 3.06 Å. One N lies 0.79 Å from a 4-fold site of O, with 1 O at 1.32 Å, 1 Ga at 1.91 Å and 2 Zn at 2.16 to 2.17 Å. One W lies 0.32 Å from a 6-fold site of In, with 6 O at 1.81 to 2.05 Å. A 4-fold site of O is empty, 1.03 Å from the O, 2.14 Å from the N and 2.55 Å from the W. Its largest moments, in μB, are 0.54 on N and 0.29 on O."}}, {"method": "HSE06", "charge": 4, "stable_for_fermi_levels_eV": null, "net_spin_μB": 0, "structure": "One O lies between the sites, with 1 N at 1.42 Å, 1 W at 1.86 Å, 1 Ga at 2.38 Å, 4 O at 2.47 to 2.75 Å and 2 Zn at 2.81 to 2.82 Å. One N lies 0.66 Å from a 4-fold site of O, with 1 O at 1.42 Å, 1 Ga at 1.88 Å and 2 Zn at 2.02 Å. One W lies on a 6-fold site of In, with 6 O at 1.86 to 2.00 Å. A 4-fold site of O is empty, 1.12 Å from the O, 2.29 Å from the N and 2.43 Å from the W.", "energy_eV": {"HSE06": -4605.876}, "of_which_Kumagai_Oba_correction_eV": 2.116}, {"method": "HSE06", "charge": 3, "stable_for_fermi_levels_eV": null, "net_spin_μB": 1, "structure": "One N lies between the sites, with 1 O at 1.40 Å and 1 W at 1.80 Å. One W lies on a 6-fold site of In, with 1 N at 1.80 Å and 5 O at 1.98 to 2.12 Å. A 4-fold site of O is empty, 1.11 Å from the N and 2.30 Å from the W. Those two atoms are 1.80 Å apart. Its largest moments, in μB, are 0.79 on W.", "energy_eV": {"HSE06": -4603.806}, "of_which_Kumagai_Oba_correction_eV": 1.224}, {"method": "HSE06", "charge": 2, "stable_for_fermi_levels_eV": [0.46, 2.45], "net_spin_μB": 0, "structure": "One W lies on a 6-fold site of In, with 1 N at 1.78 Å and 5 O at 1.94 to 2.37 Å. One N lies on a 4-fold site of O, with 1 W at 1.78 Å, 1 Ga at 2.06 Å and 2 In at 2.43 to 2.44 Å. Those two atoms are 1.78 Å apart.", "energy_eV": {"HSE06": -4604.984}, "of_which_Kumagai_Oba_correction_eV": 0.599, "nearest_atoms": ["W 0.63 0.36 0.51", "N -0.63 -0.36 -0.51", "O 2.25 -0.33 -0.30", "O 0.84 2.11 -0.31", "O -0.66 1.27 1.67", "O 0.78 -1.22 1.67", "Ga -0.86 -0.49 -2.55", "O 2.37 1.37 1.77", "In -2.58 0.44 0.69", "In -0.90 -2.46 0.70", "O 0.74 0.44 -2.82", "O -2.47 0.47 -2.58", "O -0.84 -2.38 -2.59"], "next_state_found": {"method": "HSE06", "higher_by_eV": {"HSE06": 0.02}, "net_spin_μB": 0, "structure": "One N lies on a 4-fold site of O, with 1 W at 1.78 Å, 1 Ga at 2.06 Å and 2 In at 2.40 to 2.45 Å. One W lies on a 6-fold site of In, with 1 N at 1.78 Å and 5 O at 1.95 to 2.32 Å. Those two atoms are 1.78 Å apart."}}, {"method": "HSE06", "charge": 1, "stable_for_fermi_levels_eV": [2.45, 2.98], "net_spin_μB": 1, "structure": "One W lies on a 6-fold site of In, with 1 N at 1.80 Å and 5 O at 2.02 to 2.33 Å. One N lies on a 4-fold site of O, with 1 W at 1.80 Å, 1 Ga at 2.04 Å and 2 In at 2.37 Å. Those two atoms are 1.80 Å apart. Its largest moments, in μB, are 0.77 on W.", "energy_eV": {"HSE06": -4602.536}, "of_which_Kumagai_Oba_correction_eV": 0.171, "nearest_atoms": ["W 0.65 0.37 0.50", "N -0.65 -0.37 -0.50", "O 2.33 -0.40 -0.32", "O 0.82 2.21 -0.32", "Ga -0.83 -0.48 -2.53", "O -0.73 1.39 1.63", "O 0.84 -1.33 1.64", "O 2.35 1.36 1.74", "In -0.86 -2.43 0.67", "In -2.53 0.47 0.66", "O 0.77 0.45 -2.83", "O -2.46 0.48 -2.62", "O -0.82 -2.36 -2.63"], "next_state_found": {"method": "HSE06", "higher_by_eV": {"HSE06": 0.05}, "net_spin_μB": 1, "structure": "One W lies on a 6-fold site of In, with 1 N at 1.81 Å and 5 O at 2.07 to 2.15 Å. One N lies on a 4-fold site of O, with 1 W at 1.81 Å, 1 Zn at 2.04 Å and 2 In at 2.28 Å. Those two atoms are 1.81 Å apart. Its largest moments, in μB, are 0.81 on W."}}, {"method": "HSE06", "charge": 0, "stable_for_fermi_levels_eV": null, "net_spin_μB": 0, "structure": "One N lies on a 4-fold site of O, with 1 W at 1.83 Å, 1 Ga at 2.01 Å and 2 In at 2.33 Å. One W lies on a 6-fold site of In, with 1 N at 1.83 Å and 5 O at 2.06 to 2.31 Å. Those two atoms are 1.83 Å apart.", "energy_eV": {"HSE06": -4598.564}, "of_which_Kumagai_Oba_correction_eV": 0}], "search": {"charges_tried": [0, 1, 2, 3, 4, 5, 6, 7, 8], "r2SCAN_relaxations_in_the_small_cell": 540, "r2SCAN_relaxations_in_the_main_cell": 66, "HSE06_relaxations": 32}, "host_crystal": {"lattice": "relaxed in r²SCAN", "primitive_cell_Å": ["6.6339 0.0247 0.0277", "-1.6478 2.8541 0.0000", "1.6985 0.9806 8.6079"], "atoms_Å": ["Ga 1.6543 2.8578 0.0470", "In 1.6927 2.8800 5.5759", "Ga 0.0327 1.9216 2.4968", "O 1.6350 2.8467 2.2002", "O 0.0520 1.9327 0.3436", "O 6.6606 1.9428 4.4664", "O 5.0066 0.9878 6.7130", "Zn 1.6929 0.9774 8.5639", "In 5.0097 2.8923 5.5897", "Zn 3.3403 1.9285 2.5878", "O 5.0529 2.9173 2.3209", "O 3.2680 1.8868 0.2505", "O 3.3670 1.9440 4.5695", "O 1.6662 0.9620 6.5822"], "static_permittivity_in_r2SCAN_xx_yy_zz": [9.2, 9.1, 17.2], "supercells": {"small": {"atoms": 84, "nearest_image_Å": 9.9}, "main": {"atoms": 168, "nearest_image_Å": 13.2, "matrix": [[-2, -3, 1], [0, 3, -1], [-1, -3, -1]], "k_point": [0.147, 0.187, -0.292]}, "large": {"atoms": 336, "nearest_image_Å": 17.3}}}, "notes_on_the_results": {"notes_with_values_in_HSE06_unless_they_name_another_method": ["N_O–W_In(+7) has rearranged so that its parts' sites are 3.99 Å apart, against 2.15 Å for the nearest such sites, so its binding and levels aren't those of a plain pair on nearest sites. One on neighbouring sites was 0.29 eV higher.", "N_O–W_In(+7) moves, in r²SCAN, by +0.30 eV in the large cell, so its energy isn't converged with the size.", "N_O–W_In(+7) has a charge correction of 5.8 eV, so its energy is less sure.", "N_O–W_In(+7) fits a point charge poorly, so its correction may be off by 0.6 eV, by a rough estimate.", "N_O–W_In(+5) was, in r²SCAN, 0.14 eV lower with its parts further apart, which isn't counted.", "N_O–W_In(+5) has more of the host's atoms off their sites than at +2, so its further carriers may be held by the rearranged host as much as by the defect.", "N_O–W_In(+5) has a charge correction of 3.3 eV, so its energy is less sure.", "N_O–W_In(+5) fits a point charge poorly, so its correction may be off by 0.3 eV, by a rough estimate.", "N_O(+5) moves, in r²SCAN, by +0.27 eV in the large cell, so its energy isn't converged with the size.", "N_O(+5) has a charge correction of 3.1 eV, so its energy is less sure.", "N_O(+5) fits a point charge poorly, so its correction may be off by 0.3 eV, by a rough estimate.", "N_O(+4) moves, in r²SCAN, by +0.24 eV in the large cell, so its energy isn't converged with the size.", "N_O(+4) fits a point charge poorly, so its correction may be off by 0.2 eV, by a rough estimate.", "N_O(+2) has more of the host's atoms off their sites than at -1, so its further carriers may be held by the rearranged host as much as by the defect.", "W_In(+3) fits a point charge poorly, so its correction may be off by 0.2 eV, by a rough estimate."]}, "run_times": ["search of many r²SCAN relaxations, four at a time, in the small cell, 12 runs (84 atoms): 983 to 4,199 s each on 16 vCPUs (AMD EPYC).", "r²SCAN relaxation, in the main cell, 69 runs: 77 to 723 s each on 8 vCPUs (AMD EPYC, Intel Xeon).", "HSE06 band edges, in the primitive cell (14 atoms): 20 s on 32 vCPUs (AMD EPYC).", "r²SCAN band edges, in the primitive cell, 2 runs (14 atoms): 8 to 75 s each on 32 vCPUs (AMD EPYC).", "HSE06 relaxation, in the main cell, 32 runs: 7 to 31 s each on one H100.", "r²SCAN relaxation, in the large cell: 64 s on 32 vCPUs (AMD EPYC).", "r²SCAN relaxation, in the large cell, 4 runs: 7 to 15 s each on one H100.", "PBE0 relaxation, in the main cell, 5 runs: 7 to 11 s each on one H100.", "PBE0 band edges, in the primitive cell (14 atoms): 19 s on 32 vCPUs (AMD EPYC)."]}